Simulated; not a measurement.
{"formula": "SrPt2SbAs", "space_group": "P4/nmm", "property": "plasma frequency and Fermi velocity", "method": {"name": "r²SCAN", "program": "The DFT code and BoltzTraP2 26.3.1", "known_error": "In our tests on 28 metals, its plasma frequencies missed the measured ones by 13% in the median and were mostly too high, most of all in the magnets Fe and FeSn, at 1.7 and 2.6 times the measured."}, "notes": ["BoltzTraP2 interpolated the bands from 1560 irreducible k-points. The sums over the Fermi surface are at 300 K, without spin–orbit coupling. The plasma frequency is Drude's, unscreened. All electrons are taken to have one mean free path λ, which isn't calculated. Correlations that make electrons heavier are left out."], "values": {"plasma_frequency_eV": 4.19, "rms_fermi_velocity_1e5_m_per_s": 5.26, "resistivity_times_mean_free_path_1e-16_ohm_m2": 17.6, "lowest_plasma_frequency_eV": 2.27, "highest_plasma_frequency_eV": 4.87, "resistivity_times_mean_free_path_along_best_axis_1e-16_ohm_m2": 13.2, "resistivity_times_mean_free_path_along_worst_axis_1e-16_ohm_m2": 53.4}, "structure": {"origin_choice": 2, "cell": {"a": 4.609, "c": 10.217}, "sites": [["Sr", "2c", 0.25, 0.25, 0.261], ["Pt", "2a", 0.75, 0.25, 0], ["Pt", "2c", 0.25, 0.25, 0.6052], ["Sb", "2c", 0.25, 0.25, 0.865], ["As", "2b", 0.75, 0.25, 0.5]], "relaxed_in": "r²SCAN", "starting_structure": "a calculated one from the Open Quantum Materials Database"}, "ground_state": {"method": "r²SCAN", "program": "dft", "energy_above_hull_meV_per_atom": 14, "magnetic_order": "none"}, "notes_on_the_results": {"notes": ["The plasma frequency is 4.87 eV in the ab plane and 2.27 along c, with a root mean square of 4.19. On their own k-mesh, these sums have 0.53 states per eV and atom at the Fermi level.", "The resistivity times λ is 13.2 × 10⁻¹⁶ Ω m² in the ab plane and 53.4 along c, with a harmonic mean of 17.6."]}, "run_times": {"this_property": ["r²SCAN single point with band energies (10 atoms, 196 k-points, bands at 50 k-points): 20 s on 4 vCPUs (AMD EPYC).", "r²SCAN single point with band energies, 9 runs (10 atoms, 196 k-points): from 10 s (bands at 105 k-points) to 24 s (bands at 320 k-points) on 16 vCPUs (AMD EPYC), summing to 2.8 min.", "BoltzTraP2, band interpolation and Boltzmann transport, 5 runs (10 atoms, 5 bands): from 4 s (50 irreducible k-points) to 20 s (1,560 irreducible k-points) on 4 vCPUs (AMD EPYC), summing to 42 s.", "Together these used 49 vCPU-minutes."]}}